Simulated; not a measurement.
{"formula": "Cu3VS4", "space_group": "P-43m", "property": "point defect", "of": {"defect": "Cl on S's site"}, "method": {"name": "HSE06 supercell at one k-point, with the atoms held where r²SCAN left them after a search in PBEsol, and corrected for its size", "program": "VASP 6.6.1, with our DFT code for the band gap and the permittivities, and pydefect 0.10.1 for the correction", "known_error": "Twenty donors' levels were 0.13 eV from measured ones on average, but the eight deeper than 0.1 eV were 0.3 off and the worst 1.2."}, "notes": ["Charges from +1 to −1 were calculated, in a supercell of 64 atoms whose images lie 10.8 Å apart. There, at one mean-value k-point, away from Γ, VASP relaxed nine defect structures with PBEsol, and then, with r²SCAN, the best at each charge that the defect held. A relaxation stops, often at its first step in the second functional, once it is predicted to gain under 4 meV more in the first or 8 meV in the second, and that gain is counted. One that runs out of steps may have up to 50 meV left. The size correction (after Kumagai and Oba) uses a static permittivity of 7.2.", "Each charge's spin was chosen in PBEsol, at a k-point that splits degenerate levels, so a higher one may be the true one. Only the nearest neighbours are listed, so longer bonds may be left out.", "The remaining notes are on the crystal's structure and ground state.", "r²SCAN puts Cu's and Ag's filled d levels too high, so such a compound's gap is typically 0.6 to 1.1 eV too narrow, and can close."], "structure": {"cell": {"a": 5.375}, "sites": [["Cu", "3c", 0, 0.5, 0.5], ["V", "1b", 0.5, 0.5, 0.5], ["S", "4e", 0.2632, 0.2632, 0.2632]], "relaxed_in": "r²SCAN", "starting_structure": "a measured one from the Crystallography Open Database"}, "values": {"host_band_gap_eV": 2.04, "stable_charges": [1, 0, -1], "transition_levels": [{"charges": "+1/0", "above_valence_band_eV": 0.36, "below_conduction_band_eV": 1.67}, {"charges": "0/-1", "above_valence_band_eV": 1.5, "below_conduction_band_eV": 0.54}]}, "ground_state": {"method": "r²SCAN", "program": "our DFT code", "energy_above_hull_meV_per_atom": 0, "magnetic_order": "none"}, "notes_on_the_results": {"notes": ["VASP then ran HSE06 on three of the defect's structures and on the perfect cell, with the atoms held. Those are the states that were stable in r²SCAN or might become so, and the hybrid hasn't tested any other charge. The valence-band top is the perfect cell's highest level, moved by r²SCAN's step from its k-point to the true top, and the gap of 2.0 eV is HSE06's by our DFT code.", "As the Fermi level rises through the gap, the defect's charge goes from +1 to 0, then −1. (+1/0) lies 0.36 eV above the valence-band top and 1.67 eV below the conduction-band bottom. (0/−1) lies 1.50 eV above the valence-band top and 0.54 eV below the conduction-band bottom.", "Counting from the valence-band top, the study from r²SCAN's energies, in the same gap, has (+1/0) at 0.88 eV; (0/−1) at 1.75 eV.", "At a charge of +1, it has 1 V at 2.25 Å and 3 Cu at 2.48 Å, where S had 1 V at 2.20 Å and 3 Cu at 2.29 Å. At a charge of 0, with one unpaired electron and 88% of the atoms' spin on one V, it has 1 V at 2.30 Å and 3 Cu at 2.53 to 2.60 Å, where S had 1 V at 2.20 Å and 3 Cu at 2.29 Å. At a charge of −1, with two unpaired electrons and 93% of the atoms' spin on one V, it has 1 V at 2.35 Å and 3 Cu at 2.62 Å, where S had 1 V at 2.20 Å and 3 Cu at 2.29 Å."]}, "run_times": {"this_property": ["Our DFT code, r²SCAN single point (8 atoms, 54 k-points): 7 s on 4 vCPUs (AMD EPYC).", "Our DFT code, HSE06 single point with band energies (8 atoms, 5×5×5 k-mesh, bands at 4 k-points): 64 s on 16 vCPUs (AMD EPYC).", "Our DFT code, r²SCAN single point with band energies (8 atoms, 128 k-points, bands at 4 k-points): 7 s on 4 vCPUs (AMD EPYC).", "Our DFT code, r²SCAN DFPT Γ-point phonons, permittivity and Born charges with their ground state (8 atoms, 5×5×5 k-mesh, further k-points of its own for the field's response): 19 s on 16 vCPUs (AMD EPYC).", "pydefect, finite-size charge corrections, 11 runs: 2 to 4 s each on 4 vCPUs, summing to 32 s.", "Its runs, timed or not, include those on the perfect crystal, and the semilocal search for the defect's structures."]}}